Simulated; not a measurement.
{"formula": "Pb4(BO3)2(SO4)", "space_group": "P2_1/c", "property": "effective masses", "method": {"name": "r²SCAN without spin–orbit coupling or phonons, as the bare bands' conductivity masses, averaged over each edge's carriers at 300 K", "program": "The DFT code and BoltzTraP2 26.3.1", "known_error": "Without spin–orbit coupling, masses in compounds of Tl, Pb, Bi, Po or At can be far off, and in our tests on two lead chalcogenides were about four times the measured ones or more."}, "notes": ["A carrier's mass is the harmonic mean over directions.", "The distance to the next band is the least at one k-point, among the states within 0.1 eV of the edge.", "Spin–orbit coupling on its heavy atoms can change the masses markedly.", "Coordinates of k are in the reciprocal axes of the conventional cell.", "The remaining notes are on the crystal's structure and ground state.", "The gap in r²SCAN is typically 20 to 30% too narrow, by our tests.", "With spin–orbit coupling a gap in r²SCAN is usually too narrow, so it needn't be nearer the real one than the gap without."], "caution": "The crystal's structure or ground state is in some doubt; see the notes after the results.", "values": {"electron_mass_mₑ": 0.8, "electron_masses_by_direction_mₑ": {"at 4° from the normal to the ab plane": 0.52, "at 4° from a": 0.74, "along b": 2.1}, "electron_density_of_states_mass_mₑ": 0.94, "effective_density_of_conduction_states_at_300_K_per_cm3": 2.3e+19, "conduction_bottom_at": "Γ", "distance_to_the_next_conduction_band_eV": 0.0, "hole_mass_mₑ": 2.7, "hole_masses_by_direction_mₑ": {"at 5° from c": 1.4, "at 5° from the normal to the bc plane": 2.8, "along b": 24}, "hole_density_of_states_mass_mₑ": 4.7, "effective_density_of_valence_states_at_300_K_per_cm3": 2.5e+20, "valence_top_at": "zone-boundary point k = (0, 0.5, 0.5)", "distance_to_the_next_valence_band_eV": 0.0}, "structure": {"cell": {"a": 6.983, "b": 15.913, "c": 9.572, "beta": 109.64}, "sites": [["Pb", "4e", 0.0023, 0.1816, 0.4241], ["Pb", "4e", 0.138, 0.062, 0.7944], ["Pb", "4e", 0.35, 0.0682, 0.2014], ["Pb", "4e", 0.4535, 0.6718, 0.9118], ["B", "4e", 0.2044, 0.2447, 0.2267], ["B", "4e", 0.267, 0.5025, 1.0003], ["S", "4e", 0.289, 0.6326, 0.5109], ["O", "4e", 0.0594, 0.2015, 0.7439], ["O", "4e", 0.0925, 0.5961, 0.5051], ["O", "4e", 0.1819, 0.5095, 0.8475], ["O", "4e", 0.2316, 0.0676, 0.5736], ["O", "4e", 0.257, 0.2445, 0.1014], ["O", "4e", 0.2835, 0.1828, 0.3337], ["O", "4e", 0.2983, 0.7236, 0.5514], ["O", "4e", 0.3173, 0.624, 0.3649], ["O", "4e", 0.3904, 0.5667, 0.0764], ["O", "4e", 0.4569, 0.5898, 0.6287]], "relaxed_in": "r²SCAN", "starting_structure": "a measured one from the Crystallography Open Database"}, "ground_state": {"method": "r²SCAN", "program": "dft", "energy_above_hull_meV_per_atom": 2, "magnetic_order": "none"}, "notes_on_the_results": {"notes": ["Two bands meet at the valence top, to within 5 meV.", "The remaining notes are on the crystal's structure and ground state.", "The ground state's band edges weren't searched for again with spin–orbit coupling, so its gap with that may be too wide."]}, "run_times": {"this_property": ["r²SCAN single point with band energies, 6 runs (68 atoms, 12 k-points): from 48 s (bands at 50 k-points) to 7.1 min (bands at 169 k-points) on 16 vCPUs (Intel Xeon), summing to 24 min.", "BoltzTraP2, band interpolation and Boltzmann transport (68 atoms, 11 bands, 460 irreducible k-points): 9 s on 4 vCPUs (AMD EPYC).", "Together these used 6.5 vCPU-hours."]}}